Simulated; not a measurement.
{"fragment": "MoF6", "formula": "MoF6", "covered_by": "Cl*, 8 in the cell, or 6.5 a nm²", "face": "tetragonal MoSi₂(112)", "about": "Part of a network of reactions for the thermal atomic layer deposition of MoSi2 on itself. The slab was cut from the crystal at rev-vdW-DF2's lattice (a = 3.215, c = 7.867 Å), and is 8.3 Å thick, with its lowest 57% of atoms held and Si outermost. In rev-vdW-DF2 it had the lowest surface energy of 19 endings of 9 low-index faces that aren't polar, each in its smallest cell, at chemical potentials midway between those of the film's equilibria with its two neighbouring solids. In rev-vdW-DF2's tests of this slab with Cl, CO and an adatom, a finer k-mesh than the energies' moved an energy of adsorption by up to 0.02 eV (1.8%), a wider cell (where the site was the same) by 0.03 eV (2.3%), and more held layers by 0.09 eV (7.4%), where the percentages are of those energies' mean size. Its outer atoms shift off their symmetric places, in patterns that lie within 0.02 eV a cell of one another. The film is taken to be this form of the crystal, though it may grow in another, or be amorphous.", "method": "Plane-wave PAW DFT in our DFT code. rev-vdW-DF2 made the structures and vibrations, from starts that learned potentials proposed, and r²SCAN+rVV10, optB88-vdW and RPBE are single points on those structures. optB88-vdW is close kin to rev-vdW-DF2, so their agreement shows little. RPBE has no dispersion, so it binds large fragments too weakly, to the slab and to each other. A star marks what is adsorbed. Energies are electronic, with no zero-point energy unless they say so. PET-MAD ran with D3 dispersion. The slab is Mo24Si60, with its lowest 48 atoms held, in a cell of 1.24 nm² by 27.5 Å, with a dipole correction. Its k-mesh is 2×2 shifted for structures and 3×3 for energies, which are extrapolated from a Gaussian smearing of 0.2 eV. Each energy had a search for lower electronic states. rev-vdW-DF2's also tested for a magnet, and the other methods have spin only where it found one. In a bond or a structure the slab's atoms are marked (s) and the layer's (l), and z is from the slab's highest atom under the layer alone. Atoms count as bonded within 1.22 times the sum of their covalent radii plus 0.1 Å, and hollows of different stacking aren't told apart. Wavenumbers are with the slab held still, so by the reduced mass the stretch of a bond to one of its atoms is too low, by up to about half where that atom is much the lighter. The layer is held still too, so the stretch of a heavy atom's bond to one of its light atoms can be several times too low. The layer's copies are spectators, and whatever the equation names is added to them. Every structure has that same count, which stay whole on the slab but are arranged anew, and its energy is taken against the layer alone, as its own search arranged it, which needn't be the lowest way. What is added can squeeze the spectators into the rest of a small cell, which can cost more than on a wide face at this coverage. Only a metal atom that is added, bare or in a complex, may bond to spectators, and not if one of its ligands is their like. Any other bond to one counts as another species, and so as another step. Whether such a layer would form, or last at a process's temperature, isn't tested here.", "the_layer_alone_in_rev-vdW-DF2": {"copies_by_their_bonds": {"Cl to 1 Si": 6, "Cl to 1 Mo and 1 Si": 2}, "it_rebuilds_the_face": "It moves atoms of the slab by up to about 1.4 Å."}, "known_errors": ["Against 9 binding energies of H, O and small molecules on Ru, Rh and Ir, derived from measurements, the mean absolute error was 0.33 eV (29% of the mean size) in rev-vdW-DF2, 0.49 (43%) in r²SCAN+rVV10, 0.33 (29%) in optB88-vdW and 0.29 (25%) in RPBE. In rev-vdW-DF2, all of them were too strong. RPBE's error is mostly that of NH₃ and two alkanes, which it binds too weakly or not at all. In rev-vdW-DF2, 7 differences between them of over 0.2 eV (0.61 on average) were 25% off, and 100% had the right sign. So rev-vdW-DF2 missed our pass mark (0.2 eV and 25%, with differences under 50% off and 85% right in sign). Trends between faces are barely tested. No measured case had a halogen, a precursor or a large ligand, or was on Mo or a compound.", "In all 26 whole reactions that were checked against tabulated enthalpies (of metal halides, carbonyls and RuO₄), all four methods put the way from the gaseous precursor to the film too far uphill, by a mean 1.6 to 1.9 eV a molecule (47% to 57% of the mean size). Their spread doesn't show this error, and how it's shared among the steps is unknown.", "That check is of clean faces. Among spectators only two values were checked, water's binding among O on Ru and CO's barrier to burning among O on Rh (with 0.44 of a layer, against the measured 0.5), and the mean absolute error was 0.18 eV (20% of the mean size) in rev-vdW-DF2, 0.33 (37%) in r²SCAN+rVV10, 0.18 (21%) in optB88-vdW and 0.27 (30%) in RPBE. These are too few for a pass.", "A lower arrangement may exist. A fragment that is no step's reactant has seldom had such a start.", "Of 161 random states and tops on covered faces, a search twice as long from another seed found one lower by over 0.1 eV for 29 (18%), by 1.12 eV at most, and only a higher one for 25. It found one for 1 of the 2 that had none.", "In 14 random cases with no spin in the narrower cells, VASP's r²SCAN+rVV10 gave the saddles' heights over their two ends within 0.008 eV of this program's on average (1.0% of their mean size), and 0.04 eV at worst."], "search": "The learned potential PET-MAD relaxed 112 starts, and then 64 changes to the lowest. The starts brought the free molecule down onto the layer or into a hole in it, or took its poses from the clean face, so a lower form may lie behind a barrier. Some were set aside, as it broke up (1 start). Another learned potential relaxed the lowest again. DFT relaxed 6 of the proposed structures.", "reaction": "MoF6(g) → MoF6*", "its_energy_eV": {"covered": {"rev-vdW-DF2": -0.97, "r²SCAN+rVV10": -1.46, "optB88-vdW": -1.18, "RPBE": 0.16, "range": "1.62 eV, 172% of their mean size (0.49 eV without RPBE)", "signs": "differ, but only by RPBE's"}, "clean": {"rev-vdW-DF2": -2.46, "r²SCAN+rVV10": -3.16, "optB88-vdW": -2.69, "RPBE": -1.92}}, "rise_from_the_clean_face_eV": {"rev-vdW-DF2": 1.49, "r²SCAN+rVV10": 1.7, "optB88-vdW": 1.51, "RPBE": 2.08, "range": "0.59 eV, 35% of their mean size (0.21 eV without RPBE)", "signs": "agree"}, "in_rev-vdW-DF2": {"bonded": "F to 1 Si", "bonded_on_the_clean_face": "F to 1 Si (×2)", "bonds_to_the_slab_Å": {"F2–Si(s)": [1.71]}, "own_bonds_Å": {"Mo1–F2": 2.23, "Mo1–F3": 1.85, "Mo1–F4": 1.88, "Mo1–F5": 1.92, "Mo1–F6": 1.84, "Mo1–F7": 1.83}, "bader_charge_e": -0.96, "bader_charges_e": {"Mo1": 2.76, "F2": -0.84, "F3": -0.59, "F4": -0.57, "F5": -0.64, "F6": -0.53, "F7": -0.54}, "work_function_eV": {"the_layer_alone": 5.66, "with_it": 5.95}, "moment_of_the_cell_μB": 1.0, "to_the_nearest_spectators_Å": ["F5–Cl(l) 3.22", "F5–Cl(l) 3.26", "F3–Cl(l) 3.68"], "structure_Å": "Mo1 0.00 0.00 2.63; F2 -1.03 1.02 0.93; F3 1.39 0.44 1.48; F4 0.26 1.61 3.56; F5 -0.29 -1.57 1.56; F6 0.86 -0.95 3.94; F7 -1.76 -0.07 3.15; Si(s) -0.77 0.89 -0.76; Cl(l) -3.30 -1.42 0.42; Cl(l) -0.26 -4.59 0.32; Cl(l) 1.98 4.07 1.40"}, "doubts": ["Some of these results are doubtful; see the notes after them."], "notes_on_the_results": {"doubts": ["MoF6*, with the layer, moves an atom of the slab by about 1.36 Å, so it doesn't simply lie on the face as that was cut.", "In MoF6* on the clean face one Mo–F bond is 2.40 Å, against another's 1.86, so that ligand has nearly left."]}, "run_times": ["a search for a fragment's layers with the learned potential PET-MAD (102 atoms): 1,778 s on 16 vCPUs (AMD EPYC).", "anneals by molecular dynamics, and relaxations with a learned potential, and not DFT (92 atoms): 120 s on one shared H100.", "relaxations with a learned potential, and not DFT, 2 runs (92 to 99 atoms): 1 to 3 s each on one shared H100.", "rev-vdW-DF2 relaxation of a slab in our DFT code, 11 runs (92 to 99 atoms): 47 to 483 s each on 16 vCPUs (AMD EPYC, Intel Xeon).", "rev-vdW-DF2 single point on a slab in our DFT code, with a search for lower electronic states, 4 runs (92 to 99 atoms): 52 to 507 s each on 16 vCPUs (AMD EPYC, Intel Xeon).", "a search for a fragment's poses with the learned potential PET-MAD (91 atoms): 348 s on 16 vCPUs (AMD EPYC).", "a search for a fragment's poses among spectators with the learned potential PET-MAD (99 atoms): 555 s on 16 vCPUs (AMD EPYC).", "r²SCAN+rVV10 single point on a slab in our DFT code, with a search for lower electronic states, 2 runs (92 to 99 atoms): 500 to 825 s each on 16 vCPUs (AMD EPYC, Intel Xeon).", "optB88-vdW single point on a slab in our DFT code, with a search for lower electronic states, 2 runs (92 to 99 atoms): 88 to 305 s each on 16 vCPUs (AMD EPYC).", "RPBE single point on a slab in our DFT code, with a search for lower electronic states, 2 runs (92 to 99 atoms): 59 to 212 s each on 16 vCPUs (AMD EPYC, Intel Xeon).", "rev-vdW-DF2 force constants of an adsorbate by finite differences in our DFT code, 2 runs (99 atoms): 632 to 980 s each on 16 vCPUs (Intel Xeon)."]}